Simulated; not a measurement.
{"formula": "KCrS2", "space_group": "R-3m", "property": "electronic permittivity and Born charges", "method": {"name": "HSE06 perturbation theory, with the ions held, on the structure from r²SCAN, in its magnetic order", "program": "dft", "known_error": "In our tests of HSE06 on 15 magnetic insulators, beside four in which it gave no value or didn't finish, the electronic permittivity was typically 6% from the measured one, and no crystal's mean error was much over 10%, except in two compounds of Eu, whose values were 20 and 51% too high."}, "notes": ["The indices and the reflectance, at normal incidence, hold well below the gap and above the vibrations, and the polarisability is by Clausius and Mossotti's relation. A single permittivity is a mean over directions, and the single index and the reflectance follow from the mean electronic permittivity. The principal indices are listed lowest first, and the birefringence is their spread.", "Tensors have x along a and y in the plane of a and b, and a Born tensor is that of the atom at its site's listed position, with a row for each direction of the field.", "The structure's stability wasn't tested in HSE06.", "The remaining notes are on the crystal's structure and ground state.", "r²SCAN can choose the wrong magnetic order, or give one to a crystal that really has none."], "caution": "Some of these results are doubtful; see the notes after them.", "values": {"electronic_permittivity": 5.87, "refractive_index": 2.42, "principal_refractive_indices": [2.066, 2.584, 2.584], "birefringence": 0.518, "reflectance_below_the_gap": 0.173, "electronic_polarisability_Å3_per_formula_unit": 12.1, "electronic_permittivity_tensor": [[6.68, 0, 0], [0, 6.68, 0], [0, 0, 4.27]], "born_charges_e": [{"site": "K", "mean": 1.28, "tensor": [[0.97, 0, 0], [0, 0.97, 0], [0, 0, 1.9]]}, {"site": "Cr", "mean": 2.36, "tensor": [[3.18, 0, 0], [0, 3.18, 0], [0, 0, 0.71]]}, {"site": "S", "mean": -1.82, "tensor": [[-2.08, 0, 0], [0, -2.08, 0], [0, 0, -1.3]]}]}, "structure": {"cell": {"a": 3.649, "c": 21.251}, "sites": [["K", "3a", 0, 0, 0], ["Cr", "3b", 0, 0, 0.5], ["S", "6c", 0, 0, 0.2261]], "relaxed_in": "r²SCAN", "starting_structure": "a measured one from the Crystallography Open Database"}, "ground_state": {"method": "r²SCAN", "program": "dft", "energy_above_hull_meV_per_atom": 0, "magnetic_order": "ferromagnetic", "kind_of_order_is_decided_in_this_method": false}, "notes_on_the_results": {"notes": ["Those differ slightly, which adds to the error of any difference between the runs, and can by itself fail a check.", "The field's first k-mesh was too coarse, so HSE06's response is from a finer one.", "The remaining notes are on the crystal's structure and ground state.", "The magnetic order is undecided, since the lowest states are too close to rank with confidence.", "The gap depends on the order: in r²SCAN and on the same k-points, another state, with opposed spins and no net moment, has a gap that is 0.19 eV wider.", "Without a U, the gap in r²SCAN of a compound with moments on an open d shell can be several times too narrow."]}, "run_times": {"this_property": ["HSE06 single point (4 atoms, 64 k-points, spin-polarised): 14 s on 16 vCPUs (Intel Xeon).", "HSE06 DFPT permittivity and Born charges with their ground state (4 atoms, 64 k-points, spin-polarised): 3.7 min on 16 vCPUs (AMD EPYC).", "PBEsol+U single point, 2 runs (4 atoms, spin-polarised): 5 s (128 k-points) and 7 s (500 k-points) on 4 vCPUs (Intel Xeon).", "PBEsol+U single point with band energies, 4 runs (4 atoms, 500 k-points, spin-polarised): from 6 s (bands at 12 k-points) to 10 s (bands at 95 k-points) on 4 vCPUs (Intel Xeon), summing to 31 s.", "PBEsol+U DFPT permittivity and Born charges with their ground state (4 atoms, 64 k-points, spin-polarised): 30 s on 4 vCPUs (Intel Xeon).", "PBEsol+U DFPT permittivity and Born charges with their ground state (4 atoms, 242 k-points, further k-points of its own for the field's response, spin-polarised): 30 s on 4 vCPUs (Intel Xeon).", "HSE06 DFPT permittivity and Born charges with their ground state (4 atoms, 256 k-points, further k-points of its own for the field's response, spin-polarised): 2.1 min on 32 vCPUs (Intel Xeon).", "Together these used 2.3 vCPU-hours."]}}